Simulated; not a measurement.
{"formula": "Bi14Mo5O36", "space_group": "C2", "property": "large polarons", "method": {"name": "r²SCAN, by Fröhlich's model and Feynman's solution of it, from the band masses, the Born charges and the vibrations at Γ", "program": "dft", "known_error": "In our tests on six simple semiconductors and halides, the electrons' coupling lay within 20% of the value that follows from measurements in five (listed by Devreese, arXiv:cond-mat/0004497) and was half of it in CuCl (whose measured phonon we took from memory), and holes, edges of d or f bands and compounds of Pb, Bi or Po weren't tested."}, "notes": ["Spin–orbit coupling is left out. Where an edge is made of the levels of Bi, other than s levels, it can change that carrier's mass severalfold, and the other values change with the mass.", "Masses are in electron masses, at the polar phonons' energy from each band edge, and α is the Fröhlich coupling. The model leaves out short-range forces, which can trap a carrier whatever its α.", "Here k is in the reciprocal vectors of the cell that is given."], "values": {"electron_frohlich_coupling": 5.84, "electron_polaron_binding_meV": null, "electron_polaron_mass_m_e": null, "hole_frohlich_coupling": null, "hole_polaron_binding_meV": null, "hole_polaron_mass_m_e": null, "mean_longitudinal_polar_phonon_meV": 44}, "structure": {"cell": {"a": 34.482, "b": 5.665, "c": 8.664, "beta": 99.48}, "sites": [["Bi", "4c", 0.0263, 0, 0.327], ["Bi", "4c", 0.0518, 0.5, 0.6067], ["Bi", "4c", 0.1049, 0.4772, 0.2676], ["Bi", "4c", 0.1301, 0.9735, 0.557], ["Bi", "4c", 0.1805, 0.0077, 0.2252], ["Bi", "4c", 0.2101, 0.5616, 0.5322], ["Bi", "4c", 0.2414, 0.0032, 0.8111], ["Mo", "2a", 0, 0.4906, 0], ["Mo", "4c", 0.0813, 0.9862, 0.94], ["Mo", "4c", 0.1611, 0.5157, 0.9007], ["O", "2b", 0, 0.2136, 0.5], ["O", "2b", 0, 0.7106, 0.5], ["O", "4c", 0.0137, 0.3199, 0.8451], ["O", "4c", 0.0393, 0.6707, 0.0896], ["O", "4c", 0.0451, 0.8552, 0.7942], ["O", "4c", 0.0683, 0.1389, 0.1049], ["O", "4c", 0.0733, 0.2666, 0.4287], ["O", "4c", 0.0764, 0.7555, 0.4466], ["O", "4c", 0.1052, 0.1895, 0.8351], ["O", "4c", 0.1181, 0.7768, 0.0165], ["O", "4c", 0.1282, 0.6139, 0.7291], ["O", "4c", 0.1497, 0.2128, 0.3777], ["O", "4c", 0.1525, 0.7272, 0.3924], ["O", "4c", 0.1559, 0.3711, 0.0839], ["O", "4c", 0.1918, 0.3157, 0.819], ["O", "4c", 0.195, 0.7467, 0.9577], ["O", "4c", 0.198, 0.9095, 0.6251], ["O", "4c", 0.2317, 0.7313, 0.3422], ["O", "4c", 0.2329, 0.2142, 0.3064]], "relaxed_in": "r²SCAN", "starting_structure": "a calculated one from the Materials Project"}, "ground_state": {"method": "r²SCAN", "program": "dft", "energy_above_hull_meV_per_atom": 1, "magnetic_order": "none"}, "notes_on_the_results": {"notes": ["ε∞ is 5.34 and ε₀ is 37.3, and 1/ε∞ − 1/ε₀, as a mean over directions, is 0.160. The longitudinal polar modes that screen most lie between 14 and 105 meV. One mean stands for them only roughly.", "Electrons, at a point near k = (0.52, 0, −0.39): the conductivity mass is 4.5, and α uses ⟨√m⟩² = 3.7. Summed over the polar modes, α is 5.84, and with a mean phonon of 44 meV the length √(ħ/2mω) is 4.9 Å. The polaron is bound by 283 meV, and its mass is 30. The polaron's binding and mass count as no value, since so strongly coupled a carrier may well trap itself and hop, which a large polaron's model doesn't describe.", "Holes, at the zone-boundary point k = (1, 0, −0.5): the conductivity mass is 21, and α uses ⟨√m⟩² = 10. Summed over the polar modes, α is 9.69, and with a mean phonon of 43 meV the length √(ħ/2mω) is 2.9 Å. The polaron is bound by 559 meV, and its mass is 2300. By direction and band, the masses run from about 6.2 to 46 or more, so one mass stands for them only roughly. The polaron's binding and mass are unsure, since so strongly coupled a carrier may well trap itself and hop, which a large polaron's model doesn't describe. Many carriers would lie further from the edge than the band was followed, so the conductivity mass and the polaron's mass are rough. None of these numbers for the holes counts as a value, since in some directions their band turns back short of the energy at which its mass is fitted, so that the fitted masses jump from one direction to the next, and since in r²SCAN another valley at a point near k = (0.25, 0.29, −0.29), or a flat stretch of the band, lies within 0.05 eV of their edge, and the model leaves that out.", "Each band within 0.12 eV of an edge is calculated out to 0.4 Å⁻¹ from it, and interpolated smoothly between the calculated directions. The conductivity mass is from the carriers' mean squared speed in those bands, by Boltzmann's weights. Their kT is set to two fifths of the phonons' energy, so that a parabolic band's current would be carried at that energy.", "For the coupling and the range of masses, a band is taken as a parabola in each direction, which understates α and the polaron's mass where it flattens further out. Where it doesn't reach the phonons' energy, the parabola is fitted where it comes nearest to that, and is rough. In the coupling, a split-off band counts by its Boltzmann factor at 300 K, or is left out if it's over 0.04 eV away and flat in some direction. A polaron's mass is the conductivity mass times the factor that Feynman's whole solution gives for the ellipsoid that best fits its band.", "The remaining notes are on the crystal's structure and ground state.", "Without spin–orbit coupling, a wide gap in r²SCAN of an oxide of Bi is typically within about 10% of the measured edge of absorption."]}, "run_times": {"this_property": ["r²SCAN DFPT Γ-point phonons, permittivity and Born charges with their ground state (55 atoms, 25 k-points, further k-points of its own for the field's response): 16 min on 16 vCPUs (AMD EPYC).", "r²SCAN single point with band energies, 8 runs (55 atoms, 15 k-points): from 24 s (bands at 1 k-point) to 3.9 min (bands at 197 k-points) on 16 vCPUs (AMD EPYC), summing to 10 min.", "Together these used 7.2 vCPU-hours."]}}